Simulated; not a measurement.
{"formula": "K3InP2", "space_group": "Ibam", "property": "dielectric response", "method": {"name": "r²SCAN perturbation theory for the field, and r²SCAN+rVV10 finite displacements for the vibrations, at 0 K", "program": "dft", "known_error": "In our tests against measurements, in r²SCAN, electronic permittivities of main-group and closed-shell compounds were typically 4% too high (65 crystals), and static ones under 20 were 4% off (85, mostly measured at room temperature)."}, "notes": ["In our tests on crystals that have gaps under 1.5 eV and no Pb or Bi, the electronic permittivity was up to 40% off.", "The indices and the reflectance, at normal incidence, hold well below the gap and above the vibrations, and the polarisability is by Clausius and Mossotti's relation. A single permittivity is a mean over directions, and the single index and the reflectance follow from the mean electronic permittivity. The principal indices are listed lowest first, and the birefringence is their spread.", "Tensors have x along a and y in the plane of a and b, and a Born tensor is that of the atom at its site's listed position, with a row for each direction of the field. An element's sites are numbered in the structure's order.", "The listed frequencies are harmonic, at Γ and transverse, with each degenerate set given once. Stability away from Γ wasn't calculated.", "The remaining notes are on the crystal's structure and ground state.", "The gap in r²SCAN+rVV10 is typically 20 to 30% too narrow, by our tests."], "caution": "Some of these results are doubtful; see the notes after them.", "structure": {"cell": {"a": 7.57, "b": 14.45, "c": 6.755}, "sites": [["K", "4a", 0, 0, 0.25], ["K", "8j", 0.207, 0.3174, 0], ["In", "4b", 0.5, 0, 0.25], ["P", "8j", 0.1905, 0.5982, 0]], "relaxed_in": "r²SCAN+rVV10", "starting_structure": "a calculated one from the Materials Project"}, "values": {"static_permittivity": 11.6, "electronic_permittivity": 5.72, "ionic_permittivity": 5.92, "refractive_index": 2.39, "principal_refractive_indices": [2.272, 2.343, 2.553], "birefringence": 0.281, "reflectance_below_the_gap": 0.168, "electronic_polarisability_Å3_per_formula_unit": 27.0, "static_permittivity_tensor": [[9.35, 0, 0], [0, 8.86, 0], [0, 0, 16.7]], "electronic_permittivity_tensor": [[5.49, 0, 0], [0, 5.16, 0], [0, 0, 6.52]], "born_charges_e": [{"site": "K1", "mean": 0.85, "tensor": [[1.39, 0, 0], [0, 0.42, 0], [0, 0, 0.74]]}, {"site": "K2", "mean": 1.13, "tensor": [[0.97, -0.31, 0], [-0.17, 1.34, 0], [0, 0, 1.1]]}, {"site": "In", "mean": 2.14, "tensor": [[1.52, 0, 0], [0, 1.3, 0], [0, 0, 3.61]]}, {"site": "P", "mean": -2.63, "tensor": [[-2.42, -0.6, 0], [-0.61, -2.2, 0], [0, 0, -3.27]]}], "infrared_active_frequencies_cm-1": [57, 66, 82, 105, 115, 130, 153, 160, 194, 197, 207, 244, 247], "permittivity_that_each_adds": [0.38, 1.76, 0.15, 0.0, 0.22, 0.05, 0.3, 0.05, 0.23, 0.24, 1.65, 0.58, 0.32], "other_optical_frequencies_cm-1": [62, 63, 77, 77, 78, 92, 96, 101, 121, 131, 133, 139, 170, 189, 194, 226, 226, 243, 272, 275], "highest_polar_longitudinal_frequency_cm-1": 286}, "ground_state": {"method": "r²SCAN+rVV10", "program": "dft", "energy_above_hull_meV_per_atom": 0, "magnetic_order": "none"}, "notes_on_the_results": {"notes": ["The least direct gap is only 1.25 eV in r²SCAN+rVV10, whose gaps are usually too narrow, so the electronic permittivity and the figures that grow with it may be too large. In our tests r²SCAN's ε∞ was 7% above measurement in GaAs, but 29% in Cu₂O, whose band edge has d states.", "Of the 5.92 that the ions add to the mean permittivity, 1.76 comes from the vibration at 66 cm⁻¹ (kinetic energy 81% K and 12% In), 1.65 from that at 207 cm⁻¹ (71% P and 23% In) and 0.58 from that at 244 cm⁻¹ (78% P and 21% In). The lowest vibration that adds 0.1 or more is at 57 cm⁻¹ (71% K and 19% In), and adds 0.38. The polar vibrations' mean frequency, weighted by what each adds and taken over inverse squares, is 96 cm⁻¹.", "The lowest optical vibration's kinetic energy is 71% K and 19% In, and the highest one's 85% P and 14% In.", "The structure's symmetry forbids piezoelectricity."]}, "run_times": {"this_property": ["r²SCAN+rVV10 finite-difference Γ-point phonons with their ground state (12 atoms, 72 k-points): 72 s on 16 vCPUs (AMD EPYC).", "r²SCAN DFPT permittivity and Born charges with their ground state (12 atoms, 72 k-points, further k-points of its own for the field's response): 57 s on 16 vCPUs (AMD EPYC).", "Together these used 34 vCPU-minutes."]}}